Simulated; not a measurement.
{"formula": "Cs2PdBr4", "space_group": "P4/mmm", "property": "electric field gradients and quadrupole couplings", "method": {"name": "r²SCAN+rVV10", "program": "dft", "known_error": "In our tests on 74 crystals, 83 quadrupole couplings of various elements lay typically 10% from the measured ones, and within 25% four times in five, though small ones can be far off."}, "notes": ["The gradients are for atoms at rest. Vzz is the tensor's principal value of largest size. A coupling is the size of eQVzz/h, for the isotope's tabulated quadrupole moment Q (Stone, IAEA, INDC(NDS)-0833, 2021).", "The remaining notes are on the crystal's structure and ground state.", "In our tests on compounds of Rh, Ir, Pd, Pt or Au with oxygen or a halogen, the gap in r²SCAN+rVV10 was typically 30 to 50% narrower than HSE06's, which may itself be too wide."], "caution": "Some of these results are doubtful; see the notes after them.", "structure": {"cell": {"a": 7.694, "c": 4.813}, "sites": [["Cs", "2e", 0, 0.5, 0.5], ["Pd", "1a", 0, 0, 0], ["Br", "4j", 0.2261, 0.2261, 0]], "relaxed_in": "r²SCAN+rVV10", "starting_structure": "a calculated one, made by putting other elements into a structure from the Materials Project or the Crystallography Open Database and relaxing it with the learned potential PET-OMat"}, "values": {"sites": {"Cs": {"Vzz_1e21_V_per_m2": 4.05, "asymmetry": 0.89, "isotope": "133Cs", "quadrupole_coupling_size_MHz": 0.336, "highest_NQR_line_MHz": 0.066}, "Pd": {"Vzz_1e21_V_per_m2": null}, "Br": {"Vzz_1e21_V_per_m2": 37.5, "asymmetry": 0.2, "Vzz_axis": "at right angles to c (towards a neighbouring Pd)", "isotope": "79Br", "quadrupole_coupling_size_MHz": 280, "highest_NQR_line_MHz": 141}}}, "ground_state": {"method": "r²SCAN+rVV10", "program": "dft", "energy_above_hull_meV_per_atom": 21, "magnetic_order": "none"}, "notes_on_the_results": {"notes": ["In 10²¹ V/m², Vzz comes out as −18.3 (asymmetry 0.00) at Pd. That isn't given as a value, since it's what is left of large parts that cancel, on which our codes have disagreed.", "By Löwdin's projections, Br's p orbital along the axis of Vzz holds 1.59 electrons, and the two across it 1.87 each on average. These counts move charge from anions to cations, so they compare only between sites with like neighbours, and to about 0.03 electron. In our tests such counts followed large changes of a gradient, but not always those of about 10%.", "Where the asymmetry is near 1, Vzz's sign and axis say little."]}, "run_times": {"this_property": ["r²SCAN+rVV10 single point with electric field gradients (7 atoms, 128 k-points): 16 s on 4 vCPUs (Intel Xeon).", "r²SCAN+rVV10 single point (7 atoms, 128 k-points): 19 s on 4 vCPUs (Intel Xeon).", "Together these used 2.3 vCPU-minutes."]}}